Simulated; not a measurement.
{"series": "Core levels after adsorption of the compounds MMe3 on Si(100)-(2×1), with one NH₂ and one H on each dimer, and every NH₂ on the same side of the row", "what_changes": "the central atom M", "about": "These values are gathered from the members' own records, and the series may have further members that aren't given here. A pair of members is compared in the methods that have both. The methods disagree on it if two put it in opposite orders, each by more than any stated margin, and it's otherwise too close to tell if one is within that margin. Signs are counted likewise. A percentage is null where the mean size is within the margin. Agreement between methods doesn't show that they're right.", "quantities": [{"quantity": "shift of the named atom's line from the free molecule's, in eV", "methods_and_checks": ["Plane-wave PAW DFT in VASP 6.6.1, as the difference of total energies with and without a core hole, corrected on a surface for the hole's periodic images. Each functional takes the same structure, which r²SCAN+rVV10 in our DFT code relaxed, mostly from a learned potential's proposal. Each element's binding energies are tied to one measured line, so the functionals' agreement on their size shows little, and it's their changes between members that test them. The runs have a frozen core, and on our test molecules r²SCAN's 2p shifts of Al, Si, P and S were on average 6 to 7% larger than all-electron PySCF's, by up to 0.6 eV, and some metals' were off by as large a share or more. A small shift whose initial- and final-state parts nearly cancel can be off by a larger one. A member with unlike atoms of an element gives the sort that its note names. Unless the quantity names an element, that atom can be of another element from one member to the next, as the one that binds comes first. Outside metals each face has its own zero, its vacuum level, so a change of binding energy between faces includes that of their potentials, and spectra wouldn't show it as it stands. Members can differ in their site and coverage, and their own records have the known errors."], "members": [{"member": "AlMe3", "note": "2p3/2 of Al in AlMe3, bonded to 3 C, and to N of the surface; counted from free AlMe3's Al bonded to 3 C; its sort is unchecked against measurements", "r²SCAN": -3.11, "HSE06": -3.14, "PBEsol": -3.18}, {"member": "GaMe3", "note": "2p3/2 of Ga in GaMe3, bonded to 3 C, and to N of the surface; counted from free GaMe3's Ga bonded to 3 C; its sort is unchecked against measurements", "r²SCAN": -2.94, "HSE06": -2.93, "PBEsol": -2.98}, {"member": "InMe3", "note": "3d5/2 of In in InMe3, bonded to 3 C, and to N of the surface; counted from free InMe3's In bonded to 3 C; its sort is unchecked against measurements", "r²SCAN": -2.67, "HSE06": -2.67, "PBEsol": -2.71}], "agreement": {"margin": 0.1, "all methods": {"on_each_member's_sign": {"agree": 3, "disagree": 0}, "on_each_pair's_order": {"agree": 3, "disagree": 0}}, "HSE06 against r²SCAN": {"on_each_member's_sign": {"agree": 3, "disagree": 0}, "on_each_pair's_order": {"agree": 3, "disagree": 0}, "mean_difference": -0.00667, "mean_absolute_difference_as_percent_of_the_mean_size": 0.5, "mean_absolute_difference_in_changes_between_members_as_percent_of_their_mean_size": 9.1}, "PBEsol against r²SCAN": {"on_each_member's_sign": {"agree": 3, "disagree": 0}, "on_each_pair's_order": {"agree": 3, "disagree": 0}, "mean_difference": -0.05, "mean_absolute_difference_as_percent_of_the_mean_size": 1.7, "mean_absolute_difference_in_changes_between_members_as_percent_of_their_mean_size": 6.8}}}, {"quantity": "C 1s binding energy from the clean face's vacuum level, in eV", "methods_and_checks": ["Plane-wave PAW DFT in VASP 6.6.1, as the difference of total energies with and without a core hole, corrected on a surface for the hole's periodic images. Each functional takes the same structure, which r²SCAN+rVV10 in our DFT code relaxed, mostly from a learned potential's proposal. Each element's binding energies are tied to one measured line, so the functionals' agreement on their size shows little, and it's their changes between members that test them. The runs have a frozen core, and on our test molecules r²SCAN's 2p shifts of Al, Si, P and S were on average 6 to 7% larger than all-electron PySCF's, by up to 0.6 eV, and some metals' were off by as large a share or more. A small shift whose initial- and final-state parts nearly cancel can be off by a larger one. A member with unlike atoms of an element gives the sort that its note names. Unless the quantity names an element, that atom can be of another element from one member to the next, as the one that binds comes first. Outside metals each face has its own zero, its vacuum level, so a change of binding energy between faces includes that of their potentials, and spectra wouldn't show it as it stands. Members can differ in their site and coverage, and their own records have the known errors."], "members": [{"member": "AlMe3", "note": "1s of C in AlMe3, bonded to 3 H and Al; its sort is unchecked against measurements", "r²SCAN": 287.06, "HSE06": 287.1, "PBEsol": 287.12}, {"member": "GaMe3", "note": "1s of C in GaMe3, bonded to 3 H and Ga; its sort is unchecked against measurements", "r²SCAN": 287.38, "HSE06": 287.41, "PBEsol": 287.45}, {"member": "InMe3", "note": "1s of C in InMe3, bonded to 3 H and In; its sort is unchecked against measurements", "r²SCAN": 287.33, "HSE06": 287.38, "PBEsol": 287.42}], "agreement": {"margin": 0.1, "all methods": {"on_each_member's_sign": {"agree": 3, "disagree": 0}, "on_each_pair's_order": {"agree": 2, "disagree": 0, "too_close_to_tell": 1}}, "HSE06 against r²SCAN": {"on_each_member's_sign": {"agree": 3, "disagree": 0}, "on_each_pair's_order": {"agree": 2, "disagree": 0, "too_close_to_tell": 1}, "mean_difference": 0.04, "mean_absolute_difference_as_percent_of_the_mean_size": 0.0, "mean_absolute_difference_in_changes_between_members_as_percent_of_their_mean_size": 6.2}, "PBEsol against r²SCAN": {"on_each_member's_sign": {"agree": 3, "disagree": 0}, "on_each_pair's_order": {"agree": 2, "disagree": 0, "too_close_to_tell": 1}, "mean_difference": 0.0733, "mean_absolute_difference_as_percent_of_the_mean_size": 0.0, "mean_absolute_difference_in_changes_between_members_as_percent_of_their_mean_size": 9.4}}}]}